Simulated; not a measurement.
{"formula": "Li6Ir2O7", "space_group": "P-1", "property": "orbital make-up of the electronic states", "method": {"name": "r²SCAN, with Löwdin's projections of the states", "program": "our DFT code", "known_error": "In our tests on 61 crystals, our DFT code and VASP agreed within 0.05 eV on a centre and 1 point on a share nine times in ten, but another choice of orbitals often changes a share by 10 to 60% of itself, and typically moves a centre by 0.1 eV, or by 0.3 for an early metal's d and 0.7 for a metal's p."}, "notes": ["Our DFT code projects the states on free atoms' orbitals, made orthogonal by Löwdin's method, and our own script averages over energy, so counts and shares are approximate.", "A shell's centre is the mean energy of the middle 80% of its filled states, over all its element's atoms, and its marks are the means around their 10% and 90% points. Its count includes its share of the bonds, so a formally empty shell has one too.", "What a shell has below the lowest energy that is counted, as in the 2s bands of N, O and F, is left out, so its count can be short.", "Energies are from the valence-band top, and states are counted down to −12 eV. A shell may have gaps between its marks, so its centre is a mean and needn't be a level. Weight in a distant band can pull a mark far out, and the centre too.", "The shares of the highest filled and the lowest empty state are means over any states that are degenerate with them. Those within 0.3 eV can differ, since a flatter band nearby can outweigh that state.", "The rest of the states lies in shells that aren't named, such as most elements' outer s, or in no orbital, as between the atoms. Most metals' empty p shells aren't projected on, so their neighbours' counts and shares take in part of that weight.", "These states are calculated without spin–orbit coupling, which would split Ir 5d."], "caution": "The crystal's structure or ground state is in some doubt; see the notes after the results.", "structure": {"cell": {"a": 5.022, "b": 4.993, "c": 5.863, "alpha": 72.69, "beta": 89.71, "gamma": 83.59}, "sites": [["Li", "2i", 0.1221, 0.2716, 0.1698], ["Li", "2i", 0.1217, 0.3011, 0.6912], ["Li", "2i", 0.4326, 0.7235, 0.5631], ["Ir", "2i", 0.3814, 0.7714, 0.0609], ["O", "1a", 0, 0, 0], ["O", "2i", 0.2404, 0.5262, 0.3559], ["O", "2i", 0.2743, 0.5097, 0.8868], ["O", "2i", 0.4921, 0.0036, 0.2644]], "relaxed_in": "r²SCAN", "starting_structure": "a calculated one from the Open Quantum Materials Database"}, "values": {"filled_shells": {"Ir 5d": {"electrons_per_atom": 6.7, "centre_eV": -4.08, "lower_mark_eV": -7.4, "upper_mark_eV": -0.4}, "O 2p": {"electrons_per_atom": 5.1, "centre_eV": -4.23, "lower_mark_eV": -7.1, "upper_mark_eV": -1.6}}, "shares_within_0.3_eV_of_the_valence_band_top_percent": {"Ir 5d": 56, "O 2p": 40, "the rest": 4}, "shares_within_0.3_eV_of_the_conduction_band_bottom_percent": {"Ir 5d": 65, "O 2p": 31, "the rest": 3}, "shares_of_the_highest_filled_state_percent": {"Ir 5d": 57, "O 2p": 39, "the rest": 4}, "shares_of_the_lowest_empty_state_percent": {"Ir 5d": 67, "O 2p": 28, "the rest": 5}}, "ground_state": {"method": "r²SCAN", "program": "our DFT code", "energy_above_hull_meV_per_atom": 51, "magnetic_order": "none"}, "notes_on_the_results": {"notes": ["The remaining notes are on the crystal's structure and ground state.", "In r²SCAN, a gap as narrow as this crystal's is often half the real one, or less."]}, "run_times": {"this_property": ["Our DFT code, r²SCAN single point with density of states (15 atoms, 6×6×6 k-mesh, 1,320-point k-mesh for the density of states): 57 s on 16 vCPUs (Intel Xeon)."]}}